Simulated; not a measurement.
{"material": "amorphous Al₇₃Ba₂₂B₅ oxynitride with 47% N", "nominal_atomic_percent": {"Al": 34.34, "B": 2.35, "Ba": 10.35, "N": 24.89, "O": 28.06}, "how_its_cells_were_made": "The learned potential PET-MAD-S 1.6 cooled 6 melts of about 101 atoms (starting temperature 3700 to 4400 K) at 100 to 120 K/ps, with its pressure corrected to DFT's, to 45% of their starting temperature, and then to 300 K in a few ps. VASP, in r²SCAN+rVV10 without spin, then relaxed each glass's atoms and volume at 0 K. Springs kept the hot anions from pairing. So fast a quench leaves more disorder than a real glass has, and the composition may really crystallise or unmix.", "caution": "Some of these results are doubtful; see the notes after them.", "cells": 6, "density": {"method": "The volume that VASP's r²SCAN+rVV10 gave after the learned potential's quench.", "known_error": "It was 4% from the measured density (root mean square) in 45 oxide glasses and dense films.", "g_per_cm3": 3.8}, "thermal_conductivity": {"method": "Calculated by the harmonic theory of Allen and Feldman, in r²SCAN+rVV10 without spin, by our plane-wave PAW DFT code. That relaxed each cell's atoms again at its volume, to 0.003 eV/Å, and found its force constants by perturbation theory, at 500 eV and Γ. They were interpolated to 4×4×4 wavevectors, with the long-ranged forces of the Born charges. A mode's diffusivity sums its couplings to the others by the heat flux, and we gave that sum's delta function a Gaussian's standard deviation of 1.3 to 1.4 meV, which is four spacings of the lower half of the modes. The modes have Bose–Einstein statistics, and the structure is frozen at every temperature. Anharmonicity, the long free paths of sound waves, any electrons' heat and a film's interfaces are left out.", "known_error": "It usually reads low, and it failed its check on films. For about 55 bulk oxide glasses at room temperature, it gave a median 0.8 of the measured value, and 0.65 to 1.1 for eight in ten. About a quarter of those were measured as diffusivities, which we multiplied by our own heat capacities. For 19 oxide and nitride films the median was 0.8 too, but that range was 0.5 to 1.6, and it predicted the changes between one laboratory's films no better than assuming none. In–Zn and In–Ga–Zn oxides read 0.45 to 0.75, and no oxide of Hf or Zr could be checked. Other temperatures are nearly unchecked, and the cold values can be much lower still, as Si₃N₄'s was at 100 K.", "numerical_tests": "In tests on three to fourteen oxide cells each, other k-points, a higher cutoff or HSE06 moved the value at 300 K by under 2%. Twice the atoms moved Al₂O₃'s by 2%, and SiO₂'s by −1 ± 8%. VASP's force constants, with our own sum, agreed within 3% in two cells.", "at_300_k_w_per_m_k": 0.798, "its_standard_error_over_the_cells": 0.02, "by_cell_at_300_k_w_per_m_k": {"1": 0.878, "2": 0.76, "3": 0.74, "4": 0.799, "5": 0.799, "6": 0.812}, "thermal_diffusivity_at_300_k_mm2_per_s": 0.394, "by_temperature_w_per_m_k": {"100 K": 0.335, "150 K": 0.507, "200 K": 0.636, "250 K": 0.73, "300 K": 0.798, "400 K": 0.885, "500 K": 0.935, "600 K": 0.965}}, "minimum_thermal_conductivity": {"method": "Cahill and Pohl's formula, for comparison, with the speeds of sound from Voigt's averages of VASP's r²SCAN+rVV10 elastic constants. For those a learned potential proposed how the ions follow a strain.", "known_error": "For about 75 oxides and nitrides, the value at 300 K was a median 1.0 times the measured one, and 0.7 to 1.6 for eight in ten. Such cells' Young's moduli average about a fifth under the measured ones, so the speeds are probably a tenth low.", "longitudinal_and_transverse_speeds_km_per_s": [6.27, 3.44], "at_300_k_w_per_m_k": 1.1, "at_high_temperature_w_per_m_k": 1.3}, "thermodynamics": {"method": "Our harmonic sums over the same r²SCAN+rVV10 modes of our DFT code, at constant volume.", "known_error": "They weren't checked against measurements. They leave out anharmonicity, expansion, the glass transition and the configurational entropy.", "heat_capacity_j_per_g_k": {"100 K": 0.195, "150 K": 0.303, "200 K": 0.397, "250 K": 0.474, "300 K": 0.533, "400 K": 0.615, "500 K": 0.665, "600 K": 0.697}, "vibrational_entropy_at_300_k_j_per_k_and_mole_of_atoms": 16.6, "zero_point_energy_mev_per_atom": 84.1}, "vibrations": {"method": "Our sums over the same harmonic r²SCAN+rVV10 modes and Allen–Feldman diffusivities of our DFT code, with the cells pooled. A participation ratio is 1 where all atoms share a mode's energy equally.", "known_error": "They weren't checked against measurements. In four cells of various glasses, VASP's wavenumbers agreed within about 5 cm⁻¹ (root mean square). So small a cell describes the lowest band poorly, and overstates a localised mode's participation ratio.", "columns": ["per cent of the modes", "their mean diffusivity in mm²/s", "per cent of the conductivity at 300 K", "their mean participation ratio at Γ", "per cent of the infrared intensity at Γ, by the Born charges of every cell"], "by_wavenumber_per_cm": {"0 to 100": [8.8, 0.426, 13.8, 0.09, 1.1], "100 to 200": [11.5, 0.467, 19.2, 0.36, 3.3], "200 to 300": [14.2, 0.496, 23.5, 0.44, 3.7], "300 to 400": [13.7, 0.461, 18.9, 0.43, 6.9], "400 to 500": [10.6, 0.363, 10.0, 0.38, 8.4], "500 to 600": [10.7, 0.262, 6.1, 0.32, 13.5], "600 to 700": [10.4, 0.221, 4.1, 0.29, 22.8], "700 to 800": [8.9, 0.199, 2.5, 0.2, 19.1], "800 to 900": [6.9, 0.213, 1.6, 0.16, 11.4], "900 to 1000": [2.4, 0.102, 0.2, 0.06, 3.0], "1000 to 1100": [0.4, 0.034, 0.0, 0.03, 1.0], "1100 to 1200": [0.5, 0.009, 0.0, 0.03, 0.5], "1200 to 1300": [0.2, 0.035, 0.0, 0.02, 0.8], "1300 to 1400": [0.2, 0.015, 0.0, 0.02, 1.1], "1700 to 1800": [0.1, 0.009, 0.0, 0.02, 0.3], "1800 to 1900": [0.4, 0.028, 0.0, 0.02, 2.9]}}, "dielectric_response": {"method": "Perturbation theory in r²SCAN+rVV10 by our DFT code, on a shifted 2×2×2 mesh, with the ions' part from the harmonic modes at Γ. One soft mode can dominate that part in a cell, so these are medians over every cell.", "known_error": "These weren't themselves checked against measurements. In 356 oxide cells both constants were a median 2% above those of a method in VASP, whose static constant erred by about 25% against measured oxides. That one was 1.6 to 1.8 times too high for five of nine films with much La or Zr, and only 0.4 to 0.6 of the four highest measured constants, those of Nb₂O₅, SrTa₂O₆, LaLuO₃ and a bismuth borate.", "electronic_dielectric_constant": 3.6, "static_dielectric_constant": 10.8, "mean_born_charges_e": {"Al": 2.48, "B": 1.49, "Ba": 2.68, "N": -2.35, "O": -2.08}}, "notes_on_the_results": {"caution": ["In these cells, as last relaxed in r²SCAN+rVV10 by our DFT code, boron has only two neighbours within 2 Å at 8 of 14 sites. The learned potential's fast quench often leaves such atoms, which a real glass needn't have. In r²SCAN+rVV10, cells with them typically have a harmonic mode at 1,800 to 2,100 cm⁻¹, which cells without them lack."]}, "run_times": ["r²SCAN+rVV10 relaxation, perturbation theory with a field and Allen–Feldman sums in our DFT code, 6 runs (100 to 104 atoms): 356 to 422 s each on 16 vCPUs (AMD EPYC)."]}